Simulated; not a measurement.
{"formula": "Cs2CuCl3F", "space_group": "Immm", "property": "refractive index and optical absorption", "method": {"name": "r²SCAN+rVV10 by independent particles, moved to HSE06's gap, without excitons, local fields, phonons or spin–orbit coupling", "program": "dft", "known_error": "We have no test on magnets, and in our tests on 54 other crystals with direct gaps over 1.2 eV, it missed the refractive index measured below the gap by 3% on average."}, "notes": ["The onsets share the error of HSE06's gap. In our tests on 44 magnetic insulators of 3d metals, HSE06 missed the measured gap, mostly an edge of absorption, by 0.7 eV on average, and was usually too wide.", "The remaining notes are on the crystal's structure and ground state.", "Without a U, the gap in r²SCAN+rVV10 of a compound with moments on an open d shell can be several times too narrow.", "r²SCAN+rVV10 can choose the wrong magnetic order, or give one to a crystal that really has none."], "caution": "Some of these results are doubtful; see the notes after them.", "values": {"refractive_index_at_long_wavelengths": 1.81, "electronic_permittivity": 3.32, "refractive_index_at_589_nm": 1.92, "refractive_index_at_589_nm_by_polarisation": {"along a": 2.34, "along b": 1.63, "along c": 1.78}, "birefringence_at_long_wavelengths": 0.464, "birefringence_at_589_nm": 0.704, "abbe_number": 7.1, "onset_of_direct_absorption_at_1_per_μm_eV": 3.01, "onset_above_band_gap_eV": 0.08, "onset_of_direct_absorption_at_10_per_μm_eV": 3.09, "direct_absorption_at_589_nm_per_μm": 0, "efficiency_of_an_ideal_solar_cell_0.5_μm_thick_by_direct_absorption_percent": 4.4}, "structure": {"cell": {"a": 4.625, "b": 5.302, "c": 15.552}, "sites": [["Cs", "4i", 0, 0, 0.3696], ["Cu", "2a", 0, 0, 0], ["Cl", "2b", 0, 0.5, 0.5], ["Cl", "4i", 0, 0, 0.1451], ["F", "2d", 0.5, 0, 0.5]], "relaxed_in": "r²SCAN+rVV10", "starting_structure": "a calculated one from the Alexandria database"}, "ground_state": {"method": "r²SCAN+rVV10", "program": "dft", "energy_above_hull_meV_per_atom": 84, "magnetic_order": "antiferromagnetic"}, "notes_on_the_results": {"notes": ["Every transition is moved up by 2.05 eV, which makes the least direct gap 3.01 eV, as in HSE06. The band gap in HSE06 is 2.93 eV, and without phonons nothing is absorbed between the two.", "The transition across r²SCAN+rVV10's least direct gap is weak: its Kane energy 2|p|²/m is 0.06 eV, as a mean over polarisations (0.18 along a, 0.00 along b and 0.00 along c). No transition at that point up to 3.0 eV higher has a mean Kane energy of 1 eV. But absorption is strong just above that gap, so the transition across the least direct gap doesn't describe the edge.", "Some polarisation reaches 1 per μm at 3.01 eV, and at 3.65 eV all of them do, a spread of 0.64 eV. By axis, it is first reached at 3.01 eV along a, 3.07 eV along b and 3.65 eV along c.", "Up to 10 eV, the mean ε₂, smoothed by 0.1 eV, has peaks of 6.2 at 3.3 eV, 0.73 at 4.6 eV, 2.8 at 5.7 eV and 1.9 at 9.5 eV.", "The mean indices, the absorption, its onsets and the efficiency are from n and k averaged over the three principal polarisations, whose permittivities are the eigenvalues of the complex tensor. The electronic permittivity is the mean of those eigenvalues in the static limit, and so needn't be the mean index squared.", "Sunlight (AM1.5G) offers 2.3 mA/cm² above the band gap of 2.93 eV, of which a film 500 nm thick on a mirror, with no reflection at its front, absorbs 1.8 by direct transitions. With only the radiative loss of a perfect absorber with that gap, a film's efficiency would be 4.4%. That is as uncertain as the absorption near the edge.", "The shift exceeds the gap that it corrects, so the strength of the absorption near the edge is uncertain. Where that absorption is strong, the index is uncertain too, even at long wavelengths. In a magnet one shift for all transitions is crude, and those within an ion's own shell, which colour many such crystals, are missing."]}, "run_times": {"this_property": ["HSE06 single point with band energies (14 atoms, 3×3×3 k-mesh, bands at 8 k-points, spin-polarised): 26 s on 16 vCPUs (AMD EPYC).", "r²SCAN+rVV10 single point with independent-particle optics (14 atoms, 108 k-points, 134 bands, k·p interpolation between the k-points, spin-polarised): 75 s on 16 vCPUs (Intel Xeon).", "r²SCAN+rVV10 single point with independent-particle optics (14 atoms, 108 k-points, 1 k-point for the optics, 22 empty bands, spin-polarised): 27 s on 16 vCPUs (AMD EPYC).", "Together these used 34 vCPU-minutes."]}}